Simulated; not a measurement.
{"formula": "Sn4Se3S2", "space_group": "C2/m", "property": "relaxed structure and formation energy", "method": {"name": "r²SCAN+rVV10", "program": "dft", "known_error": "On compounds with a large volume per atom in our tests, it missed measured formation enthalpies by 0.06 eV per atom and volumes by 1.7% on average. Its competing phases and elements may have used any of our builds. Put on one zero, their energies agreed within 0.13 meV per atom in nine of ten, but about one magnetic run in fifty ended in another state."}, "notes": ["The values with spin–orbit coupling rest on a further run, with no atom moved. All the others leave it out.", "The hull is built from a list of measured and predicted phases of these elements, in the same method. Most of those were relaxed by a learned potential and then loosely by DFT, which in a few left the potential's cell as it was.", "The states at the Fermi level are averaged over about 0.1 eV.", "A label such as Sn1 counts that element's sites, in the structure's order.", "The formation energy is relative to grey Sn, trigonal Se and orthorhombic S₈.", "Our list of phases has no other structure of this formula, so none was compared."], "values": {"formation_energy_eV_per_atom": -0.42, "energy_above_hull_meV_per_atom": 73, "cohesive_energy_eV_per_atom": 3.54, "band_gap_eV": 0.0, "states_at_fermi_level_per_eV_per_atom": 0.34, "unenhanced_sommerfeld_coefficient_mJ_per_K2_per_mol_of_atoms": 0.8, "density_g_per_cm3": 5.42, "volume_Å3_per_atom": 26.42, "magnetic_order": "none", "formation_energy_with_spin_orbit_eV_per_atom": -0.411, "band_gap_with_spin_orbit_eV": 0.0, "states_at_fermi_level_with_spin_orbit_per_eV_per_atom": 0.34, "dimensions_of_bonding": 3, "is_polar": false, "nearest_neighbours_Å": {"Sn–S": 2.68, "Sn–Se": 2.82}, "neighbours": {"Sn1": "3 S (1 at 2.68 and 2 at 2.70 Å) and 3 Se (1 at 2.95 and 2 at 2.99 Å) [SnS₃Se₃ octahedron, angles 86 to 98°]", "Sn2": "1 S at 2.77 Å and 5 Se (2 at 2.82, 1 at 2.93 and 2 at 2.95 Å) [SnSSe₅ octahedron, angles 87 to 93°]", "Se1": "6 Sn at 2.95 Å", "Se2": "5 Sn (2 at 2.82, 1 at 2.93 and 2 at 2.99 Å)", "S": "4 Sn (1 at 2.68, 2 at 2.70 and 1 at 2.77 Å)"}, "shortest_distances_of_other_pairs_Å": {"Sn–Sn": 3.86}, "lowest_mixture_of_other_formulas": [{"formula": "SnSe", "space_group": "Pnma", "share_of_atoms": 0.667, "formation_energy_eV_per_atom": -0.478, "structure_is_from": "the Materials Project"}, {"formula": "SnS2", "space_group": "P-3m1", "share_of_atoms": 0.333, "formation_energy_eV_per_atom": -0.521, "structure_is_from": "the Materials Project"}], "energy_above_that_mixture_meV_per_atom": 73}, "structure": {"cell": {"a": 13.532, "b": 4.088, "c": 10.129, "beta": 121.91}, "sites": [["Sn", "4i", 0.2089, 0, 0.3165], ["Sn", "4i", 0.4007, 0, 0.1071], ["Se", "2a", 0, 0, 0], ["Se", "4i", 0.19, 0, 0.795], ["S", "4i", 0.3863, 0, 0.6133]], "relaxed_in": "r²SCAN+rVV10", "before_relaxation": {"source": "a calculated one from the Alexandria database", "space_group": "C2/m", "cell": {"a": 13.707, "b": 4.119, "c": 10.66, "beta": 123.19}, "sites": [["Sn", "4i", 0.2159, 0, 0.3209], ["Sn", "4i", 0.4019, 0, 0.1007], ["Se", "2a", 0, 0, 0], ["Se", "4i", 0.1848, 0, 0.8051], ["S", "4i", 0.3859, 0, 0.6253]]}}, "notes_on_the_results": {"notes": ["DFT reaches this structure both by itself and after a learned potential has taken the relaxation's first steps. No distortion of lower symmetry was looked for, except any that an order of spins or orbitals brings, so the crystal may be unstable against one.", "Through its 3 Se and 3 S, Sn1 shares edges with 9 Sn, and corners with 4 Sn (Sn–S/Se–Sn 168 to 180°). Through its 5 Se and 1 S, Sn2 shares edges with 10 Sn, and corners with 5 Sn (Sn–S/Se–Sn 168 to 180°).", "No moments survive from a start with parallel spins."]}, "run_times": {"relaxation_and_ground_state": ["The learned potential PET-MAD, first guess at the structure, which DFT may not use (9 atoms): 14 s on 4 vCPUs (AMD EPYC).", "r²SCAN+rVV10 single point, 3 runs (9 atoms): from 17 s (144 k-points, light settings) to 22 s (48 k-points, spin-polarised) on 4 vCPUs (AMD EPYC), summing to 57 s.", "r²SCAN+rVV10 single point, 2 runs (9 atoms): 7 s (144 k-points, spin-polarised, light settings) and 14 s (400 k-points) on 16 vCPUs (AMD EPYC).", "r²SCAN+rVV10 relaxation, 5 runs (9 atoms): from 10 s (81 k-points, 6 steps) to 49 s (400 k-points, 8 steps) on 16 vCPUs (AMD EPYC), summing to 2.3 min.", "r²SCAN+rVV10 single point with band energies (9 atoms, 200 k-points, bands at 283 k-points): 21 s on 16 vCPUs (AMD EPYC).", "r²SCAN+rVV10 single point with density of states (9 atoms, 108 k-points, 864-point k-mesh for the density of states): 15 s on 16 vCPUs (AMD EPYC).", "r²SCAN+rVV10+SOC single point with density of states (9 atoms, 108 k-points, 864-point k-mesh for the density of states): 39 s on 16 vCPUs (AMD EPYC).", "Together these used 67 vCPU-minutes."]}}